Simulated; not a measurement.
{"formula": "Rh3IrZn4", "space_group": "P4/mmm", "property": "optical response and colour of a metal", "method": {"name": "r²SCAN", "program": "dft", "known_error": "In our tests on 21 metals, its reflectance near 633 nm missed the measured one by 4 percentage points in the median, but by 19 to 28 in copper, TiN and AuAl₂, and in an earlier test by 38 in VN."}, "notes": ["The spectrum is that of independent particles, without local fields or spin–orbit coupling. The free electrons' damping isn't calculated, but taken as 0.1 eV. The transitions between bands are smeared by 0.1 eV, and their lifetimes, which would smooth peaks and dips, are left out.", "A reflectance is a flat surface's at normal incidence, and the colour is that of its mirror reflection in daylight. They and ε are means over polarisations. The film is free-standing and has that mean ε, and the sunlight is AM1.5G. The sphere is far smaller than the wavelength, and a value for a range is a mean over photon energy. The dip is the lowest clear local minimum from 390 to 750 nm, and its place is only rough.", "The lowest plasmon is taken as the first energy at which ε₁ rises through zero with an ε₂ under 2, or under 5 if that zero is sharp. The strongest peak of energy loss can lie far higher. Over 8 eV ε₁ often grazes zero, so the plasmon can be many eV wide, and another zero could have counted. Its energy hasn't been tested against measurement."], "values": {"unscreened_plasma_energy_of_free_electrons_eV": 7.12, "least_unscreened_plasma_energy_over_polarisations_eV": 6.6, "polarisation_of_plasmon_and_onset": "across c", "lowest_plasmon_eV": 19.39, "interband_onset_eV": null, "reflectance_percent": {"450 nm": 49, "550 nm": 43, "633 nm": 44, "650 nm": 47}, "permittivity_at_633_nm": {"ε1": -1.5, "ε2": 8.6}, "dip_in_reflectance": {"wavelength_nm": 590, "reflectance_percent": 41}, "interband_ε2": {"0.5 eV": 30, "0.75 eV": 17, "1 eV": 11, "1.25 eV": 7.8, "1.5 eV": 6.8, "2 eV": 8.4, "3 eV": 12, "5 eV": 4.5}, "plasmonic_quality_−ε1/ε2_at_633_nm": 0.18, "colour_CIELAB": {"L*": 72, "a*": 0, "b*": -6, "C*": 6}, "sunlight_absorbed_by_an_opaque_piece_percent": 34, "daylight_through_a_10_nm_film_percent": 36, "width_of_hyperbolic_range_eV": 0.0, "absorption_of_a_small_sphere_in_water_um2_per_um3": {"400 to 700 nm": 21, "700 to 1350 nm": 6.2}, "mean_interband_ε2_from_800_to_2500_nm": 13}, "structure": {"cell": {"a": 2.988, "c": 11.969}, "sites": [["Rh", "1a", 0, 0, 0], ["Rh", "2g", 0, 0, 0.2493], ["Ir", "1b", 0, 0, 0.5], ["Zn", "2h", 0.5, 0.5, 0.1245], ["Zn", "2h", 0.5, 0.5, 0.3734]], "relaxed_in": "r²SCAN", "starting_structure": "a calculated one from the Alexandria database"}, "ground_state": {"method": "r²SCAN", "program": "dft", "energy_above_hull_meV_per_atom": 24, "magnetic_order": "none"}, "notes_on_the_results": {"notes": ["The free electrons' plasma energy is 7.12 eV (7.4 across c and 6.6 along c). The plasmon is given for light polarised across c, where the crystal conducts best. That polarisation's ε₁ first rises through zero at 2.05 eV, but with an ε₂ of 9.5 that is too damped to count as a plasmon. The lowest zero that is sharp, or has little loss, is the plasmon at 19.39 eV.", "Up to 8 eV, the mean ε₂ of the transitions between bands has local peaks of 14 at 2.5 eV and 7.6 at 5.9 eV. For light polarised across c, the ε₂ of the transitions between bands is already over 1 at 0.3 eV, the lowest energy that is looked at, so no onset is given. A clear window, in which it stays under 1 just above the plasmon, is looked for only where the plasmon lies under 5 eV.", "Between 0.5 and 5 eV, a small sphere of it in water absorbs with its most prominent peak at 4.52 eV, where its cross-section for each volume is 71 μm² per μm³ and ε is −0.80 + 5.3i. The sphere's plasmon needs ε₁ near −3.5 and a small ε₂.", "From 6.01 eV to 6.33 eV, ε₁ is negative for one polarisation and positive for another. But to count as hyperbolic it has to be larger in size than ε₂ in both, and no such range is 0.05 eV wide. Within that stretch it comes nearest at 6.10 eV, where ε is 0.74 + 6.6i across c and −0.86 + 7.2i along c."]}, "run_times": {"this_property": ["r²SCAN single point with independent-particle optics (8 atoms, 600 k-points, 300-point k-mesh for the optics, 114 bands, k·p interpolation between the k-points): 83 s on 4 vCPUs (AMD EPYC)."]}}